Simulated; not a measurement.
{"formula": "Ti5Nb2", "space_group": "C2/c", "property": "Bader charges", "method": {"name": "r²SCAN, with Bader's analysis of the density", "program": "our DFT code", "known_error": "In our tests on over 100 crystals, our DFT code's and VASP's mean charges of an element differed by 0.01 e in the median, and by about 0.3 e at most, in perchlorates, where our DFT code's match a calculation with all the electrons."}, "notes": ["Sites are numbered by element in the order of the structure's list, and are given only where an element's atoms differ by 0.05 e or more.", "A Bader charge is not an oxidation state: in a salt it's usually smaller, and in an alloy it also counts how the atoms share the space.", "Our own script averages the atoms' charges, and gives any maximum of the density on a bond between two like atoms of a non-metal or metalloid to those atoms.", "Electrons between the atoms, as in an electride, count as an atom's unless the density has a maximum there."], "structure": {"cell": {"a": 17.006, "b": 5.309, "c": 5.451, "beta": 93.65}, "sites": [["Ti", "4e", 0, 0.1137, 0.25], ["Ti", "8f", 0.1439, 0.1077, 0.5196], ["Ti", "8f", 0.2143, 0.4027, 0.1655], ["Nb", "8f", 0.0722, 0.3723, 0.8809]], "relaxed_in": "r²SCAN", "starting_structure": "a calculated one from the Alexandria database"}, "values": {"mean_charges_e": {"Ti": 0.42, "Nb": -1.05}, "charges_of_unlike_sites_e": {"Ti1": 0.72, "Ti2": 0.42, "Ti3": 0.26}, "mean_basin_volumes_Å3": {"Ti": 15.0, "Nb": 23.9}}, "ground_state": {"method": "r²SCAN", "program": "our DFT code", "energy_above_hull_meV_per_atom": 77, "magnetic_order": "none"}, "run_times": {"this_property": ["Our DFT code, r²SCAN single point with Bader charges (14 atoms, 405 k-points): 39 s on 16 vCPUs (Intel Xeon)."]}}